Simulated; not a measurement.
{"material": "A free film of polar orthorhombic (Pca2₁) ZrO2 with (111) faces, 5 layers of cations thick, in a 1×2 cell, at its crystal's own lattice, with 1 × (OH⁻ added on the polarisation's positive face and H⁺ added on its negative one) in the cell", "series": ["A free film of polar orthorhombic (Pca2₁) ZrO2 with (111) faces, 5 layers of cations thick, in a 1×2 cell, at its crystal's own lattice. What changes is what cancels the polarisation's bound charge.", "A free film of a compound in the phase polar orthorhombic (Pca2₁) with (111) faces, 5 layers of cations thick, in a 1×2 cell, at its crystal's own lattice, with 1 × (OH⁻ added on the polarisation's positive face and H⁺ added on its negative one) in the cell. What changes is the compound.", "A free film of polar orthorhombic (Pca2₁) ZrO2 with (111) faces, 5 layers of cations thick, in a 1×2 cell, at its crystal's own lattice, with n × (OH⁻ added on the polarisation's positive face and H⁺ added on its negative one) in the cell. What changes is the number n."], "method": "Plane-wave PAW DFT in VASP 6.6.1, with static nuclei and a 600 eV cutoff, on a neutral periodic film of Zr40O81H2 with 14 Å of vacuum and a dipole correction. It was cut from the crystal's r²SCAN+rVV10 structure (indexed on a cell of 5.273, 5.062 and 5.085 Å at 90.0°, 90.0° and 90.0°), with a face of 7.175 × 14.619 Å at 60.8°. Energies are on a 1×1 k-mesh that is shifted off Γ. Levels are on a 2×1 one with Γ, which can miss a band's edge, and so are HSE06's energies, as differences from r²SCAN+rVV10's. One-shot HSE06 is HSE06's energy and levels on r²SCAN+rVV10's orbitals, without self-consistency. There is no vibrational energy, substrate or electrode. The learned potential PET-MAD, with an electrostatic term of ours, relaxed 792 arrangements of a face on 1 cut of the crystal, with the inside held, and then 48 whole films. It also relaxed 1 start made from the forms that like films take at another thickness or strain, in a smaller cell or in a like compound. With steps from PET-MAD, r²SCAN+rVV10 relaxed 3 structures, and this is the lowest that keeps the phase. The others ended +0.09 and +0.36 eV from it. No larger cell was searched, and no other phase unless this film or a like one fell into it. Its cations were cut only as they can be in the face's smallest cell. Every atom was free, with no symmetry. The other functionals' values are single points on that structure and on its crystal's. By our own marks, a film keeps its phase if at most a twentieth of its middle layers' bonds break, as few are new, and as vectors they lie within 0.35 Å of the crystal's on average. A bond that moves by over 1.2 Å counts as broken.", "known_errors": ["We have no measured energy for this sort of ending.", "The crystals' ionisation energies in HSE06, one-shot or self-consistent, against 9 from photoemission on oxides and GaN: 7% off on average (our mark is 10%), and 3 are too large in size; the changes between them are 71% off (mark 50%), and 24 of 27 go the right way. This missed our marks.", "A search with twice the effort, from another seed, found a lower form, by over 0.02 J/m², in 3 of 34 films with an ending or moved ions that keep their phase. The largest gain was 0.09 J/m², or 8% of their mean surface energy.", "The records give the forms so found, but a film with no such start may have missed as much.", "With hydrogen on the faces, the levels depend on which of several nearly tied arrangements is lowest. In 33 of our first 94 watered films with several forms, those within 0.1 eV of each other differed by over 0.5 eV in the vacuum's step, and by up to 1.9 eV, or 30% of an ionisation energy.", "In PBEsol, Quantum ESPRESSO's energies for each area differ from VASP's by 1.1% on average, in 82 of our bare films.", "On average over the 319 of our bare ZrO2 films that had both, one-shot HSE06 differs from self-consistent HSE06 by 0.2% in the energy for each area, +0.05 eV (+0.6%) in the ionisation energy and +0.12 eV (+2.4%) in the gap."], "doubts": ["Some of these results are doubtful; see the notes after them."], "thickness_at_the_crystal's_density_nm": 1.48, "r²SCAN+rVV10_phase": "Of the 106 bonds that its middle has as cut, it has broken 0, and it has made 0 new. As vectors they lie 0.05 Å from the crystal's. The coordination there is 6.7. So it keeps its phase.", "energies": {"about": "The film's energy over that of its crystal and the gases, for the area of its two faces, so it's their mean. The cell takes up 1 H2O, as free molecules at 0 K.", "excess_energy_J_per_m2": {"r²SCAN+rVV10": 1.354, "r²SCAN": 1.133, "PBEsol": 1.092, "LDA": 1.294, "one-shot HSE06": 1.053, "spread_as_percent_of_the_main_value": 22}, "the_compound's_usual_phase": "monoclinic (P2₁/c)", "the_film's_energy_over_that_phase's_crystal_and_the_gases_meV_per_cation": {"r²SCAN+rVV10": 421.5, "r²SCAN": 373.4, "PBEsol": 364.3, "LDA": 409.5, "one-shot HSE06": 363.2}, "its_own_crystal's_part_of_that_meV_per_cation": {"r²SCAN+rVV10": 34.8, "r²SCAN": 50.0, "PBEsol": 52.3, "LDA": 40.1, "one-shot HSE06": 62.4}, "energy_of_the_change_from_the_bare_film_eV": {"for": "each pair of charges", "r²SCAN+rVV10": -2.684, "r²SCAN": -2.468, "PBEsol": -2.27, "LDA": -2.746, "one-shot HSE06": -2.196, "methods_agree_on_the_sign": "yes"}}, "r²SCAN+rVV10_stress": {"about": "The film's stress beyond its crystal's, as the mean of its two faces. It's positive where a face would shrink, and x is along the cell's first axis.", "excess_stress_N_per_m": {"xx": 4.01, "yy": 3.01, "xy": 0.09}}, "r²SCAN+rVV10_polarisation": {"the_crystal's_bound_charge_by_formal_charges": "1.82 e on each face of the cell (32 μC/cm²), positive on the bottom", "opposite_charge_of_the_moved_ions_e": 1, "cations'_mean_shift_against_the_anions_along_x_y_and_the_normal_A": {"in_the_crystal": [0.205, -0.115, -0.169], "in_the_film's_middle": [0.202, -0.109, -0.121]}, "about_that_shift": "The film's is the crystal's, plus the mean change in each middle cation's offset from the centre of the 8 anions that are its nearest in the unstrained crystal. ", "that_shift_in_the_middle_along_the_crystal's_as_percent_of_it": 89}, "levels_eV": {"the_top's_vacuum_over_the_bottom's": {"r²SCAN+rVV10": 0.74, "r²SCAN": 0.74, "PBEsol": 0.67, "LDA": 0.68}, "about_the_edges": "Against the vacuum beside each face. The film's own edges are its last filled and first empty levels, wherever in the film they lie. The crystal's edges are those of the bulk, placed by the mean potential at the middle layers' cations, so they leave out surface states and confinement.", "the_film's_own_edges": {"r²SCAN+rVV10": {"top": {"ionisation_energy": 6.69, "electron_affinity": 3.19}, "bottom": {"ionisation_energy": 5.95, "electron_affinity": 2.45}, "gap": 3.5}, "one-shot HSE06": {"top": {"ionisation_energy": 7.44, "electron_affinity": 2.74}, "bottom": {"ionisation_energy": 6.7, "electron_affinity": 2.0}, "gap": 4.7}}, "the_crystal's_edges": {"r²SCAN+rVV10": {"top": {"ionisation_energy": 7.3, "electron_affinity": 2.91}, "bottom": {"ionisation_energy": 6.56, "electron_affinity": 2.17}, "gap": 4.39}, "one-shot HSE06": {"top": {"ionisation_energy": 8.04, "electron_affinity": 2.44}, "bottom": {"ionisation_energy": 7.3, "electron_affinity": 1.7}, "gap": 5.61}}, "change_in_the_crystal's_ionisation_energy_from_the_bare_film_as_the_faces'_mean": {"r²SCAN+rVV10": -0.51, "one-shot HSE06": -0.52, "methods_agree_on_the_sign": "yes"}}, "r²SCAN+rVV10_structure": {"about": "Coordinations are Hoppe's effective ones, with their weighted bond lengths. An anion's charge is Bader's, with its hydrogens'. A face's anions are those down to 1.2 Å under its outer layer of cations.", "space_group_within_0.05_A": "P1", "its_cut_leaves_two_like_faces": false, "the_crystal": {"coordination": 6.8, "bond_A": 2.148, "bader_charge_e": 2.68, "anions": ["8 O on 3 cations at 2.12 Å, -1.33 e", "8 O on 4 cations at 2.19 Å, -1.35 e"]}, "layers_of_cations_from_the_top": {"coordination": [5.8, 6.7, 6.7, 6.7, 5.8], "bond_A": [2.125, 2.145, 2.146, 2.144, 2.138], "bader_charge_e": [2.65, 2.69, 2.69, 2.68, 2.65]}, "spacings_between_them_A": [2.959, 2.973, 2.97, 2.979], "their_changes_from_the_crystal's_percent": [-0.3, 0.2, 0.1, 0.4], "each_face's_anions_and_any_foreign_ones_inside": {"top": ["3 O on 2 cations at 2.00 Å, -1.26 e", "8 O on 3 cations at 2.15 Å, -1.34 e", "4 O on 4 cations at 2.20 Å, -1.34 e", "1 OH on 2 cations at 2.22 Å, -0.71 e"], "bottom": ["2 O on 2 cations at 2.02 Å, -1.28 e", "8 O on 3 cations at 2.19 Å, -1.34 e", "4 O on 4 cations at 2.20 Å, -1.35 e", "1 OH on 2 cations at 2.28 Å, -0.70 e"]}, "cell_A": [[7.175, 0.0, 0.0], [7.143, 12.756, 0.0], [0.0, 0.0, 30.1]], "fractional_positions": {"H": "0.2901 0.6482 0.7667; 0.3830 0.9131 0.2333", "O": "0.2462 0.6294 0.7396; 0.2544 0.1359 0.7345; 0.7361 0.4813 0.7269; 0.7437 0.9749 0.7261; 0.3072 0.4302 0.7203; 0.3046 0.9299 0.7198; 0.7927 0.1654 0.7196; 0.7883 0.6685 0.7194; 0.1444 0.8169 0.7025; 0.1369 0.3245 0.6989; 0.6665 0.3403 0.6777; 0.6657 0.8402 0.6765; 0.1272 0.5936 0.6666; 0.5119 0.6333 0.6649; 0.5181 0.1335 0.6642; 0.1202 0.0899 0.6640; 0.9308 0.9738 0.6380; 0.9311 0.4780 0.6379; 0.4005 0.3211 0.6279; 0.3985 0.8206 0.6274; 0.9835 0.7718 0.6239; 0.9852 0.2707 0.6236; 0.4701 0.4959 0.6213; 0.4687 0.9974 0.6207; 0.8013 0.6685 0.6011; 0.8017 0.1675 0.5997; 0.3260 0.6788 0.5783; 0.3282 0.1796 0.5781; 0.7891 0.4331 0.5688; 0.7896 0.9320 0.5679; 0.1790 0.4742 0.5657; 0.1774 0.9739 0.5653; 0.5853 0.8183 0.5389; 0.5874 0.3187 0.5389; 0.0534 0.6670 0.5291; 0.0561 0.1657 0.5283; 0.6438 0.6137 0.5254; 0.6440 0.1131 0.5247; 0.1312 0.3383 0.5228; 0.1301 0.8381 0.5221; 0.4603 0.0102 0.5030; 0.4610 0.5102 0.5021; 0.9883 0.5204 0.4802; 0.9876 0.0197 0.4795; 0.4467 0.7732 0.4692; 0.4471 0.2735 0.4692; 0.8364 0.3180 0.4670; 0.8291 0.8195 0.4659; 0.2420 0.6604 0.4401; 0.2504 0.1581 0.4393; 0.7116 0.5106 0.4314; 0.7094 0.0097 0.4303; 0.3061 0.4548 0.4268; 0.3090 0.9550 0.4267; 0.7919 0.1798 0.4238; 0.7909 0.6812 0.4235; 0.1172 0.8526 0.4068; 0.1208 0.3519 0.4053; 0.6502 0.3619 0.3814; 0.6493 0.8618 0.3779; 0.1033 0.6156 0.3700; 0.1045 0.1139 0.3695; 0.4959 0.6606 0.3672; 0.4964 0.1593 0.3660; 0.8991 0.5020 0.3435; 0.8914 0.0044 0.3425; 0.3472 0.8608 0.3370; 0.3690 0.3539 0.3335; 0.9699 0.2937 0.3307; 0.4466 0.5229 0.3275; 0.9752 0.7941 0.3261; 0.4435 0.0235 0.3232; 0.7742 0.6952 0.2975; 0.7502 0.2109 0.2935; 0.2992 0.2046 0.2780; 0.3114 0.6933 0.2774; 0.7661 0.4515 0.2738; 0.7644 0.9527 0.2714; 0.1422 0.5015 0.2710; 0.0814 0.0260 0.2709; 0.4356 0.8567 0.2546", "Zr": "0.9765 0.9980 0.7023; 0.9791 0.4975 0.7023; 0.4593 0.0156 0.6976; 0.9976 0.2282 0.6975; 0.9795 0.7376 0.6952; 0.4722 0.5061 0.6948; 0.4704 0.2721 0.6943; 0.4720 0.7728 0.6935; 0.6634 0.3370 0.6035; 0.6587 0.8402 0.6030; 0.6446 0.5843 0.6019; 0.6468 0.0824 0.6015; 0.1408 0.6061 0.5973; 0.1434 0.1060 0.5966; 0.1288 0.3518 0.5942; 0.1276 0.8523 0.5932; 0.3212 0.6784 0.5047; 0.3221 0.1781 0.5045; 0.3106 0.4228 0.5017; 0.3093 0.9235 0.5011; 0.8004 0.4497 0.4996; 0.7994 0.9492 0.4985; 0.7883 0.1935 0.4956; 0.7876 0.6949 0.4954; 0.9803 0.5208 0.4067; 0.9808 0.0186 0.4055; 0.9736 0.2636 0.4041; 0.9671 0.7672 0.4015; 0.4581 0.7919 0.4001; 0.4578 0.2898 0.3998; 0.4466 0.5380 0.3985; 0.4508 0.0349 0.3953; 0.6501 0.3646 0.3118; 0.6426 0.8630 0.3052; 0.6180 0.6056 0.3035; 0.1240 0.6298 0.3026; 0.1186 0.1354 0.3024; 0.6293 0.1022 0.3020; 0.1035 0.3863 0.2986; 0.1202 0.8860 0.2937"}}, "notes_on_the_results": {"doubts": ["By formal charges, the crystal's polarisation and any moved ions leave over 11 μC/cm² on each face. So its energy and stress include those of the field and the changed polarisation throughout it, and aren't its faces' own."]}, "run_times": ["a crystal's r²SCAN+rVV10 relaxation in VASP, with steps from PET-MAD, 2 runs (12 atoms): 274 to 1,361 s each on 16 vCPUs (AMD EPYC).", "a search of the faces with the learned potential PET-MAD, 5 runs (60 to 123 atoms): 288 to 1,222 s each on 16 vCPUs (AMD EPYC, Intel Xeon).", "a film's r²SCAN+rVV10 relaxation in VASP, with steps from PET-MAD, 3 runs (123 atoms): 1,008 to 1,242 s each on 32 vCPUs (AMD EPYC, Intel Xeon).", "relaxations with the learned potential PET-MAD, 3 runs (60 to 123 atoms): 54 to 103 s each on 8 vCPUs (AMD EPYC, Intel Xeon).", "a film's single points in VASP, in r²SCAN+rVV10, r²SCAN, PBEsol and the LDA, with Bader's charges by critic2 (123 atoms): 2,788 s on 32 vCPUs (AMD EPYC).", "a film's one-shot HSE06 single point in VASP, after one in r²SCAN+rVV10 (123 atoms): 2,580 s on 32 vCPUs (AMD EPYC).", "a crystal's single points in VASP, in r²SCAN+rVV10, r²SCAN, PBEsol and the LDA, with Bader's charges by critic2, 2 runs (12 to 24 atoms): 209 to 554 s each on 8 vCPUs (AMD EPYC, Intel Xeon).", "a crystal's one-shot HSE06 single point in VASP, after one in r²SCAN+rVV10 (24 atoms): 256 s on 16 vCPUs (Intel Xeon).", "a crystal's single points in VASP, in r²SCAN+rVV10, r²SCAN, PBEsol and the LDA, with Bader's charges by critic2, 2 runs (12 atoms): 179 to 240 s each on 16 vCPUs (AMD EPYC).", "a crystal's one-shot HSE06 single point in VASP, after one in r²SCAN+rVV10, 3 runs (12 atoms): 171 to 297 s each on 8 vCPUs (AMD EPYC).", "a film's r²SCAN+rVV10 relaxation in VASP, with steps from PET-MAD, 3 runs (60 atoms): 636 to 2,165 s each on 16 vCPUs (AMD EPYC).", "a film's single points in VASP, in r²SCAN+rVV10, r²SCAN, PBEsol and the LDA, with Bader's charges by critic2 (60 atoms): 2,123 s on 16 vCPUs (AMD EPYC).", "a film's one-shot HSE06 single point in VASP, after one in r²SCAN+rVV10 (60 atoms): 1,203 s on 16 vCPUs (AMD EPYC).", "a molecule's r²SCAN+rVV10 relaxation in VASP, and its single points in the other functionals (3 atoms): 457 s on 16 vCPUs (AMD EPYC)."]}